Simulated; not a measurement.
{"formula": "Cs3LaBi2Se6", "space_group": "C2/m", "property": "refractive index and optical absorption", "method": {"name": "r²SCAN with spin–orbit coupling, by independent particles, with the shift that would give HSE06's gap without the coupling, and without excitons, local fields or phonons", "program": "dft", "known_error": "In our tests it missed 15 measured gaps of compounds of Tl, Pb or Bi by 0.4 eV on average, mostly too low, and eight refractive indices were 4% too high."}, "notes": ["Each transition is smeared by 0.1 eV, which limits how well an onset is placed.", "r²SCAN misplaces the f levels of La, so the transitions from or to them are unreliable.", "The remaining notes are on the crystal's structure and ground state.", "Without spin–orbit coupling, the gap in r²SCAN+rVV10 of a compound of Pb, Bi or Po can be far wider than the real one, as it is in PbTe and Bi₂Te₃.", "With spin–orbit coupling a gap in r²SCAN+rVV10 is usually too narrow, so it needn't be nearer the real one than the gap without."], "caution": "Some of these results are doubtful; see the notes after them.", "structure": {"cell": {"a": 7.548, "b": 13.078, "c": 8.703, "beta": 106.82}, "sites": [["Cs", "2a", 0, 0, 0], ["Cs", "4g", 0, 0.3338, 0], ["La", "2d", 0, 0.5, 0.5], ["Bi", "4h", 0, 0.1666, 0.5], ["Se", "4i", 0.2255, 0, 0.6937], ["Se", "8j", 0.234, 0.3305, 0.694]], "relaxed_in": "r²SCAN+rVV10", "starting_structure": "a calculated one from the Alexandria database"}, "values": {"refractive_index_at_long_wavelengths": 2.76, "electronic_permittivity": 7.61, "refractive_index_at_589_nm": 3.46, "refractive_index_at_589_nm_by_polarisation": {"perpendicular to the ab plane": 3.08, "along b": 3.63, "along a": 3.64}, "birefringence_at_long_wavelengths": 0.226, "birefringence_at_589_nm": 0.561, "abbe_number": null, "onset_of_direct_absorption_at_1_per_μm_eV": 2.15, "onset_above_band_gap_eV": 0.13, "onset_of_direct_absorption_at_10_per_μm_eV": 2.3, "direct_absorption_at_589_nm_per_μm": 0.52, "efficiency_of_an_ideal_solar_cell_0.5_μm_thick_by_direct_absorption_percent": 19.2}, "ground_state": {"method": "r²SCAN+rVV10", "program": "dft", "energy_above_hull_meV_per_atom": 0, "magnetic_order": "none"}, "notes_on_the_results": {"notes": ["Every transition is moved up by 0.27 eV, which without the coupling would make the least direct gap 2.60 eV, as in HSE06. The coupling narrows r²SCAN's least direct gap by 0.57 eV, to 1.76 eV, which the shift makes 2.03 eV. It narrows r²SCAN's band gap by 0.57 eV, and the same change turns the 2.59 eV in HSE06 into 2.02 eV.", "The absorption at 589 nm is rough: near that height above the edge, a sum on this k-mesh without the coupling is up to 70% off the converged absorption. The absorption that is given below without the coupling is the converged one.", "The polarisations' onsets lie close together: their spread, from where one reaches 1 per μm to where all do, is 0.05 eV.", "Up to 9 eV, the mean ε₂, smoothed by 0.1 eV, has peaks of 11 at 3.1 eV, 10 at 4.5 eV and 5.2 at 6.6 eV.", "Light of 589 nm lies above the direct gap, so the index there is the real part of a complex one, which we haven't tested and which can change fast with the wavelength. The mean index rises by 0.2263 from 656 to 486 nm, for an Abbe number of 10.9, which doesn't count, since the crystal absorbs at or near those wavelengths.", "Sunlight (AM1.5G) offers 14.1 mA/cm² above the band gap of 2.02 eV, of which a film 500 nm thick on a mirror, with no reflection at its front, absorbs 12.1. With only the radiative loss of a perfect absorber with that gap, a film's efficiency would be 19.2%.", "Without the coupling, by the same functional and shift, absorption would reach 1 per μm at 2.87 eV, which is 0.28 eV above its band gap of 2.59 eV; the index at 589 nm would be 2.98; a film's efficiency would be 6.1%."]}, "run_times": {"this_property": ["r²SCAN single point, 2 runs (12 atoms): 19 s (3×3×3 k-mesh) and 42 s (100 k-points) on 4 vCPUs (Intel Xeon).", "r²SCAN single point with band energies (12 atoms, 3×3×3 k-mesh, bands at 76 k-points): 18 s on 16 vCPUs (Intel Xeon).", "r²SCAN single point with band energies, 2 runs (12 atoms, 3×3×3 k-mesh): 24 s (bands at 10 k-points) and 49 s (bands at 32 k-points) on 4 vCPUs (Intel Xeon).", "HSE06 single point with band energies (12 atoms, 3×3×3 k-mesh, bands at 7 k-points): 44 s on 16 vCPUs (Intel Xeon).", "r²SCAN+SOC single point with band energies (12 atoms, 3×3×3 k-mesh, with a search for the band edges over many further k-points): 22 s on 16 vCPUs (Intel Xeon).", "r²SCAN+SOC single point with independent-particle optics (12 atoms, 80 k-points, 640-point k-mesh for the optics, 330 bands): 24 min on 16 vCPUs (Intel Xeon).", "r²SCAN single point with independent-particle optics (12 atoms, 80 k-points, 640-point k-mesh for the optics, 165 bands): 1.8 min on 16 vCPUs (Intel Xeon).", "r²SCAN single point with independent-particle optics (12 atoms, 45 k-points, 165 bands, k·p interpolation between the k-points): 2.4 min on 4 vCPUs (Intel Xeon).", "Together these used 7.6 vCPU-hours."]}}